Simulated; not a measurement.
{"formula": "WGe2", "space_group": "Pnma", "property": "dilute substitutional solute", "of": {"solute": "La"}, "method": {"name": "r²SCAN supercell, relaxed in a fixed cell and corrected for its strain", "program": "dft", "known_error": "In pure non-magnetic metals, plain r²SCAN missed 22 measured heats of solution by 0.13 eV on average and up to 0.5, 32 changes of volume by 0.6 Å³ and up to 3.8, with transition metals' the worst, and 18 bindings with a vacancy by 0.07 eV and up to 0.2, and all three heats at saturation were 0.3 to 0.7 eV too high; no compound was checked."}, "notes": ["One atom of La took the place of one of W or Ge in a supercell of 48 atoms that repeats every 9.4 Å, and the atoms were relaxed in the fixed cell. Each of three unlike sites was calculated.", "An element's sites are numbered in the order in which the structure lists them.", "The values leave out spin–orbit coupling."], "caution": "The crystal's structure or ground state is in some doubt; see the notes after the results.", "structure": {"cell": {"a": 6.377, "b": 3.466, "c": 8.539}, "sites": [["W", "4c", 0.2486, 0.25, 0.1706], ["Ge", "4c", 0.0645, 0.25, 0.8685], ["Ge", "4c", 0.1337, 0.25, 0.4598]], "relaxed_in": "r²SCAN", "starting_structure": "a calculated one from the Materials Project"}, "values": {"replaces": "W", "heat_of_solution_from_its_element_eV": 2.39, "chemical_potential_of_the_replaced_atom_for_that_heat_from_its_element_eV": 0.0, "heat_of_solution_at_saturation_eV": 4.68, "change_of_volume_Å3_per_solute_atom": 23.6}, "ground_state": {"method": "r²SCAN", "program": "dft", "energy_above_hull_meV_per_atom": 69, "magnetic_order": "none"}, "notes_on_the_results": {"notes": ["Its heat of solution on W is 2.39 eV, counted from double hcp La (space group P6_3/mmc). By these energies the host lies above a mixture of other phases, and so can't grow in equilibrium. The conditions that those would set stand in for its growth, with a chemical potential, counted from the element at 0 K, of 0.00 eV for W. The heat would be 3.41 eV on Ge1 and 4.54 eV on Ge2. At saturation the heat on W is 4.68 eV, with chemical potentials, counted from the elements at 0 K, of −2.29 eV for La and 0.00 eV for W, in equilibrium with elemental Ge, elemental W and solid La₆Ge₁₁ from the Materials Project. The higher the heat at saturation, the less dissolves. The host lies 69 meV per atom above its competing phases of other formulas, and is taken as level with them for the chemical potentials, which is a convention: setting them by the host and some of those phases could move a heat by many times that much.", "With the La on W, relaxing moves the nearest atoms: 9 Ge by 0.03 to 0.36 Å outwards. The La ends 0.22 Å off the site, and as nearest neighbours has 9 Ge at 2.73 to 3.05 Å. By the cell's stress and the host's bulk modulus, each atom of La would swell the crystal by 23.6 Å³, or 150% of a mean atom's volume. For the fixed cell's strain, 0.28 eV has been taken off its energy there. For a large misfit, larger cells changed the heats by up to 0.2 eV in our three tests, and may change them by more. This state has no moments, and no run started with one on the solute.", "On Ge1 the La would change the volume by +17.7 Å³, ends 0.53 Å off the site, and has 4 W at 2.74 to 2.80 Å and 8 Ge at 3.02 to 3.25 Å. On Ge2 it would change the volume by +20.2 Å³, and has 4 W at 2.51 to 3.01 Å and 4 Ge at 2.74 to 2.83 Å.", "No site between the atoms was calculated. Each cell was relaxed again after the La had been pushed 0.3 Å off its place, so that no symmetry could hold it. That gained no more than 0.02 eV. A lower form may still have been missed. Zero-point motion and the entropy of vibrations are left out.", "The remaining notes are on the crystal's structure and ground state.", "Learned potentials relaxed some other structures of this formula and put them higher, and DFT didn't calculate them, so one may still be lower."]}, "run_times": {"this_property": ["Choice of a supercell: 2 s on 16 vCPUs (AMD EPYC).", "r²SCAN single point (12 atoms, 864 k-points): 17 s on 16 vCPUs (AMD EPYC).", "r²SCAN single point, 8 runs: from 13 s (12 atoms, 864 k-points) to 3.5 min (48 atoms, 6×6×6 k-mesh) on 16 vCPUs, summing to 13 min.", "r²SCAN relaxation in a fixed cell, 9 runs (48 atoms, 3×3×3 k-mesh): from 32 s (5 steps) to 84 s (7 steps) on 16 vCPUs (AMD EPYC), summing to 9.3 min.", "Together these used 6.0 vCPU-hours.", "Its runs, timed or not, include those on the perfect crystal, but not any shared ones behind its elements' energies and its competing phases."]}}